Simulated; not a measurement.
{"formula": "CsOs2O6", "space_group": "Fd-3m", "property": "the elastic constants, and the bulk, shear and Young's moduli, in a hybrid", "method": {"name": "small strains in a hybrid, starting from the crystal as relaxed in r²SCAN0", "program": "dft", "run_in": "r²SCAN0", "in_general": "The crystal is strained slightly along each independent direction, in the hybrid that relaxed it and its own magnetic order. Each cell's atoms are relaxed on a coarse k-mesh, and r²SCAN's change of stress on a fine one corrects for that, except in a magnetic or correlated insulator, or where a strain nearly closes r²SCAN's gap. The moduli are Hill's means at 0 K. The DFT code relaxes the crystal and each strained cell's atoms, and gives the stresses. Our own scripts combine them and fit the constants.", "caveats": ["Those differ slightly, which adds to the error of any difference between the runs, and can by itself fail a check."]}, "caution": "Some of these results are doubtful; see the notes after them.", "values": {"bulk_modulus_in_GPa": null, "shear_modulus_in_GPa": null, "Young's_modulus_in_GPa": null}, "structure": {"origin_choice": 2, "cell": {"a": 10.099}, "sites": [["Cs", "8a", 0.125, 0.125, 0.125], ["Os", "16d", 0.5, 0.5, 0.5], ["O", "48f", 0.4356, 0.125, 0.125]], "relaxed_in": "r²SCAN0", "starting_structure": "a calculated one from the Materials Project"}, "notes_on_the_results": {"notes": ["There are no reliable elastic constants in r²SCAN0. A strained cell lies 22.4 meV per atom lower than it would if its stress were linear in the strain, so the stresses give no reliable elastic constants. That can happen where a strain lets an open shell's orbitals or spins settle into another state, or where the crystal is near an instability.", "A linear fit to the stresses all the same gives, in GPa, C₁₁ = 242, C₁₂ = 109, C₄₄ = 92.7 (atoms relaxed under strains of about 2%, averaged over magnetic domains). Hill's mean of those gives a bulk modulus of 153 GPa and a shear modulus of 81.2 GPa. These numbers may be far off, and don't count as results."]}, "run_times": {"this_calculation": ["r²SCAN relaxation in a fixed cell for the elastic constants, 10 runs (36 atoms, 384 k-points, spin-polarised): from 11 min (6 steps) to 52 min (7 steps) on 16 vCPUs, summing to 4.6 h.", "r²SCAN0 relaxation in a fixed cell for the elastic constants (36 atoms, 8 k-points, spin-polarised, 4 steps): 13 min on 16 vCPUs (AMD EPYC).", "r²SCAN0 relaxation in a fixed cell for the elastic constants, 4 runs (36 atoms, 8 k-points, spin-polarised): from 2.2 min (9 steps) to 8.3 min (8 steps) on 16 vCPUs, summing to 19 min.", "r²SCAN single point for the elastic constants, 14 runs (36 atoms, spin-polarised): from 72 s (8 k-points) to 2.0 min (18 k-points) on 4 vCPUs (Intel Xeon), summing to 22 min.", "r²SCAN single point for the elastic constants, 4 runs (36 atoms, 18 k-points, spin-polarised): 10 to 36 s each on 16 vCPUs (AMD EPYC), summing to 93 s.", "r²SCAN single point for the elastic constants, 10 runs (36 atoms, 384 k-points, spin-polarised): 3.0 to 15 min each on 16 vCPUs, summing to 72 min.", "r²SCAN0 single point for the elastic constants, 4 runs (36 atoms, 18 k-points, spin-polarised): 56 s to 1.8 min each on 32 vCPUs, summing to 5.7 min.", "Together these used 106 vCPU-hours."]}}